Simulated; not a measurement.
{"formula": "Mg3Au2In", "space_group": "Pmc2_1", "property": "electric field gradients and quadrupole couplings", "method": {"name": "r²SCAN", "program": "dft", "known_error": "These runs use's own PAW data, which differ from the ground state's."}, "notes": ["The gradients are for atoms at rest. Vzz is the tensor's principal value of largest size. A coupling is the size of eQVzz/h, for the isotope's tabulated quadrupole moment Q (Stone, IAEA, INDC(NDS)-0833, 2021). A site's number counts its element's sites in the structure's order.", "Spin–orbit coupling is left out, which can move the gradients at and beside Au and In. In our tests it moved some heavy elements' by next to nothing, and Bi's in Bi₂Se₃ by over half."], "caution": "Some of these results are doubtful; see the notes after them.", "values": {"sites": {"Mg1": {"Vzz_1e21_V_per_m2": 0.93, "asymmetry": 0.02, "isotope": "25Mg", "quadrupole_coupling_size_MHz": 4.47, "highest_NQR_line_MHz": 1.34}, "Mg2": {"Vzz_1e21_V_per_m2": 0.65, "asymmetry": 0.65, "isotope": "25Mg", "quadrupole_coupling_size_MHz": 3.12, "highest_NQR_line_MHz": 0.876}, "Mg3": {"Vzz_1e21_V_per_m2": 1.05, "asymmetry": 0.11, "isotope": "25Mg", "quadrupole_coupling_size_MHz": 5.04, "highest_NQR_line_MHz": 1.51}, "Au1": {"Vzz_1e21_V_per_m2": 10.3, "asymmetry": 0.02, "Vzz_axis": "at 26° to its shortest bond (to Mg)", "isotope": "197Au", "quadrupole_coupling_size_MHz": 136, "highest_NQR_line_MHz": 67.9}, "Au2": {"Vzz_1e21_V_per_m2": 12.4, "asymmetry": 0.13, "Vzz_axis": "along c", "isotope": "197Au", "quadrupole_coupling_size_MHz": 164, "highest_NQR_line_MHz": 82.4}, "In": {"Vzz_1e21_V_per_m2": -5.58, "asymmetry": 0.42, "isotope": "115In", "quadrupole_coupling_size_MHz": 104, "highest_NQR_line_MHz": 17.1}}}, "structure": {"cell": {"a": 4.413, "b": 8.593, "c": 6.196}, "sites": [["Mg", "2a", 0, 0.0539, 0], ["Mg", "2a", 0, 0.304, 0.3819], ["Mg", "2b", 0.5, 0.1938, 0.709], ["Au", "2a", 0, 0.3688, 0.8103], ["Au", "2b", 0.5, 0.1169, 0.2805], ["In", "2b", 0.5, 0.4333, 0.1018]], "relaxed_in": "r²SCAN", "starting_structure": "a calculated one from the Alexandria database"}, "ground_state": {"method": "r²SCAN", "program": "dft", "energy_above_hull_meV_per_atom": 32, "magnetic_order": "none"}, "notes_on_the_results": {"notes": ["At Au2, a coarser mesh of k-points changes the gradient by 8%.", "By Löwdin's projections in the DFT code, Au1's d orbitals hold 9.74 electrons, and dxy + dx²−y² − (dxz + dyz)/2 − dz² is 0.00, with z along the axis of Vzz; Au2's d orbitals hold 9.80 electrons, and dxy + dx²−y² − (dxz + dyz)/2 − dz² is −0.02, with z along the axis of Vzz. These counts move charge from anions to cations, so they compare only between sites with like neighbours, and to about 0.03 electron. A positive imbalance makes Vzz more positive, but uneven p orbitals, which aren't counted, often outweigh it.", "The gradient at Au1 and Au2 is less sure than the known error says. Those of linear gold(I) were 11 to 38% too small, and those of square-planar gold(III) up to 1.9 mm/s off, most of all where the measured one is near zero.", "At Mg1, Mg2, Mg3 and In, a coarser mesh of k-points may change the gradient by up to a quarter, or by 0.04 × 10²¹ V/m² where it is small."]}, "run_times": {"this_property": ["r²SCAN single point with electric field gradients (12 atoms, 864 k-points): 71 s on 4 vCPUs (Intel Xeon).", "r²SCAN single point with electric field gradients on a coarser k-mesh as a check (12 atoms, 360 k-points): 40 s on 4 vCPUs (Intel Xeon).", "r²SCAN single point (12 atoms, 360 k-points): 1.8 min on 4 vCPUs (Intel Xeon).", "Together these used 15 vCPU-minutes."]}}